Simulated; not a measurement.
{"material": "amorphous C₅₁Si₄₀N₉ at 2.881 g/cm³", "family": "covalent amorphous films", "design": {"base": "C", "second": "N", "second_percent": 9, "third": "Si", "third_percent": 40, "fourth": null, "fourth_percent": 0, "packing": 105}, "nominal_atomic_percent": {"C": 51.0, "N": 9.0, "Si": 40.0}, "method": "One cell of this glass, which learned potentials quenched from the melt and DFT then relaxed. One cell's values scatter about the glass's. Springs hindered gas molecules from forming while it was hot, and where there is Si they also hinder any O from bonding to C or H. The density is an input. So fast a quench leaves far more dangling bonds than a real film has, and the composition may really crystallise or unmix. VASP then calculated the cells in r²SCAN+rVV10 at one k-point, without spin. A cell counts as relaxed if no force is over 0.15 eV/Å. A learned potential proposes how the ions follow a strain or a field, and directions in which it slides are pinned. That can leave one cell's modulus a fifth too high. The moduli are Voigt's averages, an upper bound. Neighbours are counted within 0.4 Å of the sum of their covalent radii but not across four-membered rings, and their means are over the atoms other than hydrogen. The mean bond length averages each kind of bond's median, and leaves out bonds to hydrogen. The formation energy is from the elements' crystals and molecules, whose runs had their own cutoff and k-meshes, with no correction. The electrons' responses are plain r²SCAN's. The spectrum is of independent electrons on a finer mesh, with the empty bands raised by HSE06's shift. The index is at 633 nm, from ε∞ in a finite field, with that spectrum's dispersion. A defect's absorption can pull a cell's index below √ε∞.", "check_against_measurements": {"summary": "Against measurements on deposited films, at their measured densities, this method's mean error, and its root-mean-square error in a change, were: Young's modulus 15% high and 31% (9 cases, and 4 with no value); index 31% high and 76% (10 cases, and 7 with no value); dielectric constant κ 4% low and 23% (13 cases, and 1 with no value). Over amorphous materials of all sorts, they were 1% high and 2% for 50 bond lengths, and 1% high and 13% for 53 coordination numbers. The index did no better than predicting no change. No formation energy or thermal conductivity was compared.", "properties": {"Young's modulus": {"bar": "missed, with an error in a change of 31%, against a bar of 22% and 143% for predicting no change", "least_change_taken_as_resolved": "37%"}, "dielectric constant κ": {"bar": "missed, with an error in a change of 23%, against a bar of 15% and 40% for predicting no change", "least_change_taken_as_resolved": "27%"}, "mean bond length": {"bar": "missed, with an error in a change of 2.7% among films, against a bar of 2% and 22% for predicting no change", "least_change_taken_as_resolved": "4%"}, "mean coordination number": {"bar": "missed, with an error in a change of 13% (15% among films), against a bar of 10% and 69% for predicting no change", "least_change_taken_as_resolved": "17%"}}, "failed": {"refractive index": "an error in a change of 76%, against a bar of 3.5% and 18% for predicting no change"}}, "atoms_in_the_cell": {"C": 50, "N": 8, "Si": 39}, "density_g_per_cm3": 2.881, "youngs_modulus_gpa": 280.062, "mean_coordination": 3.691, "mean_bond_length_angstrom": 1.82, "formation_energy_ev_per_atom": 0.177, "pressure_gpa": 0.82, "bulk_modulus_gpa": 169.368, "shear_modulus_gpa": 114.367, "hse06_gap_between_levels_at_gamma_ev": 0.43, "failures": ["It gave no response to a field. Its gap in r²SCAN is under 0.25 eV, which is too narrow for a finite field."], "structure_from_the_learned_potential": {"cubic_cell_side_angstrom": 10.138, "positions_angstrom": {"C": [[6.425, 8.679, 1.041], [6.883, 3.092, 3.769], [6.396, 4.836, 9.472], [9.07, 9.56, 2.875], [0.036, 8.051, 8.396], [9.136, 9.521, 4.228], [8.85, 5.666, 7.575], [5.249, 5.633, 8.879], [7.817, 2.727, 2.813], [5.338, 1.724, 1.189], [1.306, 0.34, 6.415], [9.142, 5.929, 4.055], [3.138, 3.202, 2.955], [3.571, 1.538, 8.323], [2.249, 6.668, 9.988], [0.947, 0.818, 9.374], [4.035, 9.432, 5.837], [1.932, 7.499, 4.706], [3.594, 6.315, 6.523], [6.183, 2.897, 0.824], [6.292, 3.231, 9.44], [4.481, 6.011, 5.46], [8.73, 2.764, 0.695], [8.288, 5.302, 4.946], [3.707, 9.485, 0.397], [7.573, 2.632, 8.718], [9.167, 5.816, 0.577], [3.997, 4.793, 8.502], [2.824, 8.775, 8.034], [0.807, 1.647, 2.624], [7.54, 2.718, 1.417], [5.161, 4.865, 5.101], [6.249, 0.898, 4.811], [1.525, 3.704, 0.231], [8.26, 1.237, 6.398], [10.084, 0.293, 0.186], [6.598, 5.857, 2.462], [1.634, 8.777, 2.474], [8.746, 0.1, 10.062], [5.834, 2.212, 4.256], [8.834, 3.131, 9.446], [5.154, 6.998, 9.023], [6.017, 9.924, 8.669], [8.573, 4.638, 6.338], [1.743, 8.687, 3.932], [3.841, 0.322, 3.359], [3.094, 5.68, 7.624], [1.083, 1.552, 4.131], [1.414, 5.732, 2.409], [7.254, 0.482, 5.623]], "N": [[4.262, 7.759, 2.727], [5.774, 2.868, 6.906], [3.214, 2.606, 5.748], [6.379, 8.387, 4.107], [1.24, 4.46, 5.028], [1.032, 2.99, 7.429], [0.204, 5.532, 7.632], [4.1, 5.015, 1.18]], "Si": [[8.482, 7.606, 7.554], [2.968, 8.003, 6.326], [7.536, 2.986, 6.884], [3.666, 6.721, 3.967], [3.421, 9.18, 2.167], [9.638, 7.627, 0.116], [2.118, 3.036, 4.48], [1.146, 9.564, 8.029], [7.687, 0.734, 8.492], [5.149, 9.654, 4.436], [2.183, 2.423, 1.523], [3.541, 7.897, 9.442], [0.872, 5.939, 4.159], [9.593, 2.868, 2.329], [0.348, 4.703, 1.329], [0.534, 2.7, 9.053], [4.551, 1.893, 2.818], [4.845, 3.136, 5.532], [4.319, 9.999, 7.62], [8.401, 6.333, 2.266], [8.169, 9.019, 1.31], [2.442, 0.115, 4.769], [1.367, 7.275, 1.396], [0.365, 4.264, 6.506], [3.17, 5.0, 2.625], [8.278, 5.033, 9.301], [0.421, 10.13, 1.968], [2.804, 0.921, 9.979], [5.99, 7.658, 2.555], [9.99, 0.737, 5.354], [5.788, 4.766, 1.149], [7.688, 8.812, 5.219], [1.388, 6.59, 8.304], [4.794, 2.996, 8.317], [2.278, 1.865, 7.008], [2.951, 4.955, 10.049], [6.658, 4.908, 4.101], [5.449, 0.053, 0.396], [6.57, 8.152, 9.203]]}}, "structure_relaxed_by_dft": {"cubic_cell_side_angstrom": 10.138, "positions_angstrom": {"C": [[6.436, 8.654, 1.015], [6.951, 3.113, 3.863], [6.399, 4.824, 9.492], [9.038, 9.515, 2.872], [0.032, 8.059, 8.416], [9.099, 9.525, 4.234], [8.871, 5.655, 7.596], [5.257, 5.623, 8.886], [7.827, 2.815, 2.834], [5.262, 1.703, 1.15], [1.291, 0.327, 6.411], [9.165, 5.969, 4.067], [3.109, 3.199, 2.95], [3.568, 1.536, 8.316], [2.263, 6.655, 9.982], [0.96, 0.831, 9.378], [4.059, 9.42, 5.849], [1.961, 7.496, 4.697], [3.597, 6.3, 6.516], [6.175, 2.862, 0.828], [6.301, 3.228, 9.447], [4.526, 6.027, 5.496], [8.708, 2.738, 0.722], [8.293, 5.365, 4.974], [3.694, 9.468, 0.384], [7.566, 2.639, 8.721], [9.184, 5.818, 0.612], [4.011, 4.773, 8.499], [2.818, 8.777, 8.027], [0.771, 1.653, 2.624], [7.511, 2.641, 1.433], [5.19, 4.869, 5.168], [6.242, 0.942, 4.757], [1.541, 3.696, 0.217], [8.27, 1.263, 6.373], [10.072, 0.311, 0.175], [6.597, 5.858, 2.488], [1.641, 8.764, 2.455], [8.737, 0.144, 10.031], [5.786, 2.243, 4.168], [8.83, 3.111, 9.458], [5.153, 6.991, 9.014], [6.003, 9.912, 8.662], [8.578, 4.639, 6.342], [1.767, 8.674, 3.9], [3.806, 0.313, 3.362], [3.112, 5.649, 7.608], [1.065, 1.557, 4.144], [1.46, 5.741, 2.405], [7.235, 0.529, 5.587]], "N": [[4.249, 7.736, 2.677], [5.781, 2.807, 6.9], [3.205, 2.616, 5.751], [6.374, 8.404, 4.084], [1.232, 4.47, 5.035], [1.01, 2.979, 7.422], [0.232, 5.533, 7.643], [4.112, 5.018, 1.186]], "Si": [[8.465, 7.604, 7.588], [2.961, 8.016, 6.301], [7.54, 2.994, 6.858], [3.702, 6.73, 3.967], [3.42, 9.182, 2.152], [9.65, 7.653, 0.149], [2.105, 3.04, 4.481], [1.138, 9.572, 8.038], [7.673, 0.747, 8.459], [5.143, 9.68, 4.431], [2.159, 2.422, 1.525], [3.542, 7.898, 9.435], [0.899, 5.942, 4.15], [9.607, 2.924, 2.319], [0.406, 4.712, 1.317], [0.526, 2.698, 9.061], [4.518, 1.893, 2.808], [4.848, 3.12, 5.531], [4.325, 10.004, 7.621], [8.394, 6.222, 2.293], [8.171, 9.06, 1.276], [2.398, 0.133, 4.76], [1.404, 7.268, 1.376], [0.352, 4.262, 6.511], [3.192, 4.99, 2.631], [8.288, 4.999, 9.33], [0.418, 10.138, 1.978], [2.82, 0.933, 9.974], [5.978, 7.664, 2.541], [9.96, 0.76, 5.365], [5.795, 4.742, 1.165], [7.654, 8.837, 5.229], [1.391, 6.601, 8.321], [4.806, 2.97, 8.319], [2.27, 1.861, 7.01], [2.967, 4.932, 10.049], [6.688, 4.924, 4.152], [5.445, 0.034, 0.391], [6.55, 8.143, 9.219]]}}, "run_times": ["melt and quenches on learned NEPs in LAMMPS, and an anneal on PET-MAD-S 1.6, 6 runs (97 to 103 atoms): 2,585 to 5,963 s each on 4 vCPUs (AMD EPYC, Intel Xeon).", "r²SCAN+rVV10 relaxation in VASP, 6 runs (97 to 103 atoms): 275 to 512 s each on 16 vCPUs (AMD EPYC).", "r²SCAN response to a field in VASP, with no result, 2 runs: 47 to 49 s each on 16 vCPUs (AMD EPYC).", "r²SCAN+rVV10 elastic constants in VASP, 6 runs (97 to 103 atoms): 578 to 1,117 s each on 16 vCPUs (AMD EPYC).", "HSE06 levels in VASP, 4 runs (97 to 103 atoms): 46 to 125 s each on 16 vCPUs (AMD EPYC, Intel Xeon).", "r²SCAN optical spectrum in VASP, 4 runs (97 to 103 atoms): 262 to 653 s each on 16 vCPUs (AMD EPYC, Intel Xeon).", "r²SCAN response to a field in VASP, 2 runs (97 to 103 atoms): 964 to 1,811 s each on 16 vCPUs (AMD EPYC).", "r²SCAN+rVV10 force constants in VASP, with no result: 394 s on 16 vCPUs (AMD EPYC).", "r²SCAN+rVV10 force constants in VASP (103 atoms): 861 s on 16 vCPUs (Intel Xeon)."]}